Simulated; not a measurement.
{"formula": "LaAuS", "space_group": "R-3m", "property": "orbital make-up of the electronic states", "method": {"name": "r²SCAN+rVV10, with Löwdin's projections of the states", "program": "our DFT code", "known_error": "In our tests on 61 crystals, our DFT code and VASP agreed within 0.05 eV on a centre and 1 point on a share nine times in ten, but another choice of orbitals often changes a share by 10 to 60% of itself, and typically moves a centre by 0.1 eV, or by 0.3 for an early metal's d and 0.7 for a metal's p."}, "notes": ["Our DFT code projects the states on free atoms' orbitals, made orthogonal by Löwdin's method, and our own script averages over energy, so counts and shares are approximate.", "A shell's centre is the mean energy of the middle 80% of its filled states, over all its element's atoms, and its marks are the means around their 10% and 90% points. Its count includes its share of the bonds, so a formally empty shell has one too.", "Energies are from the Fermi level, and states are counted down to −12 eV, or −17 for La 5d and S 3p. A shell may have gaps between its marks, so its centre is a mean and needn't be a level. Weight in a distant band can pull a mark far out, and the centre too.", "Densities of states are of both spins, and are converged to about 5%, except beside narrow peaks and in dips. Those at the Fermi level are averaged over about 0.1 eV, so beside a steep edge they take in its tail.", "The d shell of La is wide enough to take in part of the neighbours' states, so its weight in the filled states and at the Fermi level can be too high.", "The f shell of La is empty in the free atom, so its count is mixed in from other states, and its weight in the filled states and at the Fermi level depends much on the projection.", "These states are calculated without spin–orbit coupling, which would split Au 5d."], "caution": "Some of these results are doubtful; see the notes after them.", "values": {"filled_shells": {"La 5d": {"electrons_per_atom": 1.8, "centre_eV": null, "lower_mark_eV": null, "upper_mark_eV": -1.4}, "La 4f": {"electrons_per_atom": 0.2, "centre_eV": -2.8, "lower_mark_eV": -4.7, "upper_mark_eV": -0.8}, "Au 5d": {"electrons_per_atom": 9.7, "centre_eV": -4.47, "lower_mark_eV": -5.8, "upper_mark_eV": -2.9}, "S 3p": {"electrons_per_atom": 4.6, "centre_eV": -3.51, "lower_mark_eV": -5.1, "upper_mark_eV": -2.2}}, "states_at_the_fermi_level_per_eV_per_atom": 0.33, "mean_states_per_eV_per_atom_in_ranges_from_the_fermi_level": {"−1.5 to 0 eV": 0.14, "−0.3 to 0 eV": 0.26, "0 to 0.3 eV": 0.43, "0 to 1.5 eV": 0.54}, "shares_at_the_fermi_level_percent": {"La 5d": 41, "La 4f": 6, "S 3p": 5, "Au 5d": 4, "the rest": 44}, "states_at_the_fermi_level_per_eV_per_atom_of_its_element": {"La 5d": 0.4, "La 4f": 0.062, "Au 5d": 0.039, "S 3p": 0.051}}, "structure": {"cell": {"a": 4.712, "c": 23.922}, "sites": [["La", "6c", 0, 0, 0.0884], ["Au", "6c", 0, 0, 0.3359], ["S", "6c", 0, 0, 0.2106]], "relaxed_in": "r²SCAN+rVV10", "starting_structure": "a calculated one from the Alexandria database"}, "ground_state": {"method": "r²SCAN+rVV10", "program": "our DFT code", "energy_above_hull_meV_per_atom": 134, "magnetic_order": "none"}, "notes_on_the_results": {"notes": ["Part of La 5d lies far down, among the s bands, which pull its lower mark down to −9.5 eV, and can pull its centre too, which comes out at −3.92 eV, so neither is given as a value.", "Within 1.5 eV of the Fermi level the density of states, per eV and atom and averaged over about 0.1 eV, is highest (1.17) at +1.40 eV. Within 1.5 eV of the Fermi level it is lowest (0.081) at −0.45 eV.", "The rest of the states lies in shells that aren't named, such as most elements' outer s, or in no orbital, as between the atoms. At the Fermi level it is so large that the named shells are a poor description. Most metals' empty p shells aren't projected on, so their neighbours' counts and shares take in part of that weight."]}, "run_times": {"this_property": ["Our DFT code, r²SCAN+rVV10 single point with density of states (6 atoms, 9×9×9 k-mesh, 16×16×16 k-mesh for the density of states): 27 s on 16 vCPUs (Intel Xeon)."]}}